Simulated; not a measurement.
{"formula": "La3CrC3", "space_group": "Cmcm", "property": "orbital make-up of the electronic states", "method": {"name": "r²SCAN, with Löwdin's projections of the states", "program": "our DFT code", "known_error": "In our tests on 61 crystals, our DFT code and VASP agreed within 0.05 eV on a centre and 1 point on a share nine times in ten, but another choice of orbitals often changes a share by 10 to 60% of itself, and typically moves a centre by 0.1 eV, or by 0.3 for an early metal's d and 0.7 for a metal's p."}, "notes": ["Our DFT code projects the states on free atoms' orbitals, made orthogonal by Löwdin's method, and our own script averages over energy, so counts and shares are approximate.", "A shell's centre is the mean energy of the middle 80% of its filled states, over all its element's atoms, and its marks are the means around their 10% and 90% points. Its count includes its share of the bonds, so a formally empty shell has one too.", "Energies are from the Fermi level, and states are counted down to −12 eV, or −17 for La 5d, Cr 3d and C 2p. A shell may have gaps between its marks, so its centre is a mean and needn't be a level. Weight in a distant band can pull a mark far out, and the centre too.", "Densities of states are of both spins, and are converged to about 5%, except beside narrow peaks and in dips. Those at the Fermi level are averaged over about 0.1 eV, so beside a steep edge they take in its tail.", "The rest of the states lies in shells that aren't named, such as most elements' outer s, or in no orbital, as between the atoms. Most metals' empty p shells aren't projected on, so their neighbours' counts and shares take in part of that weight.", "The d shell of La is wide enough to take in part of the neighbours' states, so its weight in the filled states and at the Fermi level can be too high.", "The f shell of La is empty in the free atom, so its count is mixed in from other states, and its weight in the filled states and at the Fermi level depends much on the projection.", "The remaining notes are on the crystal's structure and ground state.", "r²SCAN puts the magnetic metals Cr, Fe and Co too low in energy beside many of their compounds, so one that has been made can seem unstable, most of all where that element is among its competing phases."], "values": {"filled_shells": {"La 5d": {"electrons_per_atom": 2.0, "centre_eV": null, "lower_mark_eV": null, "upper_mark_eV": -0.7}, "La 4f": {"electrons_per_atom": 0.2, "centre_eV": -2.0, "lower_mark_eV": -5.9, "upper_mark_eV": -0.7}, "Cr 3d": {"electrons_per_atom": 4.9, "centre_eV": -2.37, "lower_mark_eV": null, "upper_mark_eV": -1.0}, "C 2p": {"electrons_per_atom": 3.2, "centre_eV": -2.34, "lower_mark_eV": -3.4, "upper_mark_eV": -1.2}}, "states_at_the_fermi_level_per_eV_per_atom": 0.33, "mean_states_per_eV_per_atom_in_ranges_from_the_fermi_level": {"−1.5 to 0 eV": 0.49, "−0.3 to 0 eV": 0.28, "0 to 0.3 eV": 0.44, "0 to 1.5 eV": 0.67}, "shares_at_the_fermi_level_percent": {"La 5d": 60, "Cr 3d": 17, "C 2p": 12, "La 4f": 6, "the rest": 6}, "states_at_the_fermi_level_per_eV_per_atom_of_its_element": {"La 5d": 0.47, "La 4f": 0.045, "Cr 3d": 0.39, "C 2p": 0.096}}, "structure": {"cell": {"a": 8.847, "b": 10.781, "c": 5.553}, "sites": [["La", "4c", 0, 0.1135, 0.25], ["La", "8g", 0.2006, 0.38, 0.25], ["Cr", "4c", 0, 0.7008, 0.25], ["C", "4c", 0, 0.873, 0.25], ["C", "8g", 0.1862, 0.6285, 0.25]], "relaxed_in": "r²SCAN", "starting_structure": "a calculated one from the Alexandria database"}, "ground_state": {"method": "r²SCAN", "program": "our DFT code", "energy_above_hull_meV_per_atom": 48, "magnetic_order": "none"}, "notes_on_the_results": {"notes": ["Part of La 5d lies far down, among the s bands, which pull its lower mark down to −8.8 eV, and can pull its centre too, which comes out at −2.68 eV, so neither is given as a value.", "Part of Cr 3d lies far down, among the s bands, which pull its lower mark down to −5.7 eV, so that isn't given as a value.", "Within 1.5 eV of the Fermi level the density of states, per eV and atom and averaged over about 0.1 eV, is highest (1.15) at −1.25 eV. Within 1.5 eV of the Fermi level it is lowest (0.21) at −0.50 eV."]}, "run_times": {"this_property": ["Our DFT code, r²SCAN single point with density of states (14 atoms, 175 k-points, 1,200-point k-mesh for the density of states): 43 s on 16 vCPUs (AMD EPYC)."]}}